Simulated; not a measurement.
{"formula": "La4SiSbN", "space_group": "Cmcm", "property": "magnetic ordering temperature, exchange couplings and magnons", "method": {"name": "r²SCAN linear response, with a classical Monte Carlo", "program": "The DFT code and UppASD 6.0.2"}, "notes": ["The spins are turned slightly, with all the electrons free to relax, and the energy is mapped on E = −Σ J e·e over pairs of unit vectors, so a positive J favours parallel spins.", "The Curie–Weiss temperature is much rougher than an ordering temperature, and can have the wrong sign where couplings compete.", "A coupling's neighbours are the number of such pairs that an atom of its first site has, on average.", "An element's sites are numbered as they come in the structure.", "The values leave out spin–orbit coupling.", "The remaining notes are on the crystal's structure and ground state.", "r²SCAN+rVV10 can give a metal moments that are too large, or that the real one lacks, and can choose the wrong order."], "caution": "Some of these results are doubtful; see the notes after them.", "structure": {"cell": {"a": 6.796, "b": 17.285, "c": 6.779}, "sites": [["La", "4c", 0, 0.0661, 0.25], ["La", "4c", 0, 0.4176, 0.25], ["La", "8d", 0.25, 0.25, 0], ["Si", "4c", 0, 0.8858, 0.25], ["Sb", "4c", 0, 0.6098, 0.25], ["N", "4c", 0, 0.2792, 0.25]], "relaxed_in": "r²SCAN+rVV10", "starting_structure": "a calculated one from the Alexandria database"}, "values": {"curie_temperature_K": 181, "mean_field_temperature_K": 263, "curie_weiss_temperature_K": 263, "model_keeps_the_order": true, "magnon_bandwidth_meV": 176, "mean_spins_with_what_they_induce_μB": {"La1": 1.27}, "chief_couplings": [{"pair": "La1–La1", "distance_Å": 4.09, "neighbours": 2, "J_meV": 18.0}, {"pair": "La1–La1", "distance_Å": 6.78, "neighbours": 2, "J_meV": 1.6}, {"pair": "La1–La1", "distance_Å": 6.8, "neighbours": 2, "J_meV": 3.3}, {"pair": "La1–La1", "distance_Å": 7.93, "neighbours": 4, "J_meV": 0.7}, {"pair": "La1–La1", "distance_Å": 7.97, "neighbours": 4, "J_meV": 4.7}, {"pair": "La1–La1", "distance_Å": 9.29, "neighbours": 4, "J_meV": 1.3}]}, "ground_state": {"method": "r²SCAN+rVV10", "program": "dft", "energy_above_hull_meV_per_atom": 76, "magnetic_order": "ferromagnetic"}, "notes_on_the_results": {"notes": ["No d or f shell in it has a moment of over 0.25 μB, so the model takes the atoms with the largest moments for its spins. Such moments needn't act as rigid spins, so its temperatures may be far off.", "In this calculation it is a metal. The moments on La2 (0.20 μB) and La3 (0.24 μB) count as induced, and not as spins. Induced moments are by Hirshfeld's partitioning.", "All of one atom's couplings add up to: La1 +68.1 meV. The model fades them out between 12 and 24 Å, and each sum is of the faded ones, though the chief couplings are given whole.", "In the model this order is stable against every small turn, so no spiral, canting or other order lies lower.", "The magnons are from linear spin-wave theory without anisotropy, and the stiffness D of ħω = Dq² is 499 meV Å², the geometric mean of three principal values that run from 450 to 540. That is an exchange stiffness A of 1.3 pJ/m. But the long waves depend too much on distant couplings for that to be given as a value. The higher magnons would be broadened by the electrons' spin flips.", "The response is on a k-mesh of 256 points, with a smearing of 0.1 eV.", "A metal's distant couplings converge slowly. In our test on 142 metals of up to 16 atoms, by the force theorem, a k-mesh 1.5 times as fine, with the couplings faded out by 36 Å, changed the mean-field temperature by a median 1%. It changed those stiffnesses and magnon speeds that we would give as values by a median 3%, and one in ten by over 14%, and it reversed the order's stability against small turns in 9 of the metals."]}, "run_times": {"this_property": ["r²SCAN single point (14 atoms, 36 k-points, spin-polarised, light settings): 29 s on 4 vCPUs (Intel Xeon).", "r²SCAN single point with exchange couplings (14 atoms, 256 k-points, spin-polarised): 6.1 min on 16 vCPUs (Intel Xeon).", "UppASD, classical Heisenberg Monte Carlo temperature scan with the model's ground state and spin waves (2 spins and 288 couplings per cell, supercells of some thousands of spins): 3.0 min on 2 vCPUs (AMD EPYC).", "Together these used 1.8 vCPU-hours."]}}